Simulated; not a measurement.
{"formula": "C34H24N6O10Zn2", "space_group": "P-1", "property": "orbital make-up of the electronic states", "method": {"name": "r²SCAN+rVV10, with Löwdin's projections of the states", "program": "our DFT code", "known_error": "In our tests on 61 crystals, our DFT code and VASP agreed within 0.05 eV on a centre and 1 point on a share nine times in ten, but another choice of orbitals often changes a share by 10 to 60% of itself, and typically moves a centre by 0.1 eV, or by 0.3 for an early metal's d and 0.7 for a metal's p."}, "notes": ["Our DFT code projects the states on free atoms' orbitals, made orthogonal by Löwdin's method, and our own script averages over energy, so counts and shares are approximate.", "A shell's centre is the mean energy of the middle 80% of its filled states, over all its element's atoms, and its marks are the means around their 10% and 90% points. Its count includes its share of the bonds, so a formally empty shell has one too.", "In our tests against measurement (in arXiv:1505.05245 and arXiv:2007.11150), r²SCAN put the d states of Zn and Cd 1.6 to 3.2 eV too high.", "Energies are from the valence-band top, and states are counted down to −12 eV, or −17 for Zn 3d. A shell may have gaps between its marks, so its centre is a mean and needn't be a level. Weight in a distant band can pull a mark far out, and the centre too.", "The shares of the highest filled and the lowest empty state are means over any states that are degenerate with them. Those within 0.3 eV can differ, since a flatter band nearby can outweigh that state.", "The rest of the states lies in shells that aren't named, such as most elements' outer s, or in no orbital, as between the atoms. Most metals' empty p shells aren't projected on, so their neighbours' counts and shares take in part of that weight.", "The remaining notes are on the crystal's structure and ground state.", "The gap in r²SCAN+rVV10 is typically 20 to 30% too narrow, by our tests."], "caution": "Some of these results are doubtful; see the notes after them.", "values": {"filled_shells": {"N 2p": {"electrons_per_atom": 3.6, "centre_eV": -3.95, "lower_mark_eV": -9.6, "upper_mark_eV": -0.8}, "H 1s": {"electrons_per_atom": 0.6, "centre_eV": -6.09, "lower_mark_eV": -10.0, "upper_mark_eV": -3.2}, "Zn 3d": {"electrons_per_atom": 10.0, "centre_eV": -4.09, "lower_mark_eV": -5.4, "upper_mark_eV": -2.3}, "C 2p": {"electrons_per_atom": 2.7, "centre_eV": -5.16, "lower_mark_eV": -10.1, "upper_mark_eV": -1.2}, "O 2p": {"electrons_per_atom": 4.8, "centre_eV": -3.41, "lower_mark_eV": -7.3, "upper_mark_eV": -0.6}}, "shares_within_0.3_eV_of_the_valence_band_top_percent": {"C 2p": 51, "O 2p": 39, "Zn 3d": 6, "N 2p": 2, "the rest": 2}, "shares_within_0.3_eV_of_the_conduction_band_bottom_percent": {"C 2p": 65, "N 2p": 24, "O 2p": 6, "the rest": 4}, "shares_of_the_highest_filled_state_percent": {"O 2p": 76, "Zn 3d": 15, "C 2p": 7, "N 2p": 1, "the rest": 2}, "shares_of_the_lowest_empty_state_percent": {"C 2p": 63, "N 2p": 26, "O 2p": 7, "the rest": 4}}, "structure": {"cell": {"a": 7.908, "b": 9.066, "c": 11.664, "alpha": 66.4, "beta": 84.01, "gamma": 77.38}, "sites": [["N", "2i", 0.246, 0.4636, 0.0128], ["N", "2i", 0.2411, 0.715, 0.3054], ["N", "2i", 0.2611, 0.2806, 0.6799], ["H", "2i", 0.0336, 0.8025, 0.5349], ["H", "2i", 0.0667, 0.1511, 0.0266], ["H", "2i", 0.1031, 0.7383, 0.4265], ["H", "2i", 0.0728, 0.3437, 0.3038], ["H", "2i", 0.1515, 0.5027, 0.3496], ["H", "2i", 0.1739, 0.1521, 0.8558], ["H", "2i", 0.3353, 0.6007, 0.7983], ["H", "2i", 0.345, 0.4247, 0.5061], ["H", "2i", 0.3347, 0.93, 0.2452], ["H", "2i", 0.3338, 0.7244, 0.971], ["H", "2i", 0.3948, 0.6396, 0.5755], ["H", "2i", 0.3927, 0.9472, 0.0264], ["Zn", "2i", 0.2191, 0.1112, 0.6156], ["C", "2i", 0.0447, 0.8863, 0.7383], ["C", "2i", 0.0621, 0.2324, 0.1753], ["C", "2i", 0.1086, 0.2361, 0.056], ["C", "2i", 0.1098, 0.3449, 0.2119], ["C", "2i", 0.2017, 0.3543, 0.9771], ["C", "2i", 0.2005, 0.4607, 0.1269], ["C", "2i", 0.2077, 0.5973, 0.275], ["C", "2i", 0.2241, 0.2617, 0.799], ["C", "2i", 0.2482, 0.374, 0.8465], ["C", "2i", 0.2413, 0.5925, 0.1564], ["C", "2i", 0.3142, 0.5111, 0.7646], ["C", "2i", 0.3208, 0.4139, 0.6019], ["C", "2i", 0.3086, 0.8364, 0.2174], ["C", "2i", 0.309, 0.7218, 0.0648], ["C", "2i", 0.3487, 0.5318, 0.6412], ["C", "2i", 0.3423, 0.8447, 0.096], ["C", "2i", 0.4718, 0.0731, 0.4371], ["O", "2i", -0.0025, 0.2512, 0.5165], ["O", "2i", 0.0849, 0.8885, 0.6305], ["O", "2i", 0.0921, 0.9822, 0.7777], ["O", "2i", 0.3441, 0.1805, 0.4429], ["O", "2i", 0.4426, 0.9273, 0.6593]], "relaxed_in": "r²SCAN+rVV10", "starting_structure": "a measured one from the Crystallography Open Database"}, "ground_state": {"method": "r²SCAN+rVV10", "program": "our DFT code", "energy_above_hull_meV_per_atom": 199, "magnetic_order": "none"}, "notes_on_the_results": {"notes": ["What a shell has below the lowest energy that is counted, as in the 2s bands of N, O and F, is left out, so its count can be short. That limit may run through a band here, so the marks and centres of H 1s and C 2p may depend on it.", "The remaining notes are on the crystal's structure and ground state.", "Its volume ends 6% smaller than in the measured structure from which it began. The calculation leaves out thermal and zero-point expansion."]}, "run_times": {"this_property": ["Our DFT code, r²SCAN+rVV10 single point with density of states (76 atoms, 36 k-points, 294-point k-mesh for the density of states): 4.5 min on 16 vCPUs (AMD EPYC)."]}}